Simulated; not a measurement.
{"formula": "Ac2NiNpO8", "space_group": "P-1", "property": "magnetic ground state among collinear orders", "method": {"name": "r²SCAN+U (U = 2.4 eV on Ni)", "program": "dft", "known_error": "On oxides and halides with a U in our tests, it told rightly whether a magnet has a net moment or is an antiferromagnet in 158 of 184, missed measured ordered moments by 0.3 μB on average, and gave an order to 10 of 11 that really have none."}, "notes": ["The moments are spins alone, and a site's is that within a sphere whose radius is about 0.4 of its atom's shortest bond.", "A label such as O1 counts that element's sites, in the structure's order.", "The values with spin–orbit coupling rest on a further run, with no atom moved and the spins started along c. All the others leave it out.", "In our tests on oxides, the gap in r²SCAN with a U missed measured ones by 0.5 eV on average, and was about as often too wide as too narrow.", "With spin–orbit coupling a gap in r²SCAN+U is usually too narrow, so it needn't be nearer the real one than the gap without."], "caution": "Some of these results are doubtful; see the notes after them.", "values": {"magnetic_order": "ferromagnetic", "kind_of_order_is_decided_in_this_method": false, "net_moment_μB_per_formula_unit": 1.0, "magnetisation_T": 0.065, "site_moments_μB": {"Ni": 0.86, "O1": -0.04, "O3": 0.07}, "with_spin_orbit": {"sizes_of_spin_moments_μB": {"Ni": 0.86}, "net_spin_moment_μB_per_formula_unit": 1.0}, "without_it_on_the_same_k_points": {"sizes_of_spin_moments_μB": {"Ni": 0.86}, "net_spin_moment_μB_per_formula_unit": 1.0}, "list_of_orders": [{"order": "spins opposed in none of the Ni–Ni pairs at 4.48 Å, all at 5.40 Å and all at 7.74 Å", "energy_meV_per_magnetic_atom": -0.2}, {"order": "spins opposed in none of the Ni–Ni pairs at 4.48 Å, all at 5.40 Å and none at 7.74 Å", "energy_meV_per_magnetic_atom": -0.1}, {"order": "spins opposed in none of the Ni–Ni pairs at 4.48 Å, none at 5.40 Å and all at 7.74 Å", "energy_meV_per_magnetic_atom": -0.1}, {"order": "parallel spins", "energy_meV_per_magnetic_atom": 0}, {"order": "spins opposed in all of the Ni–Ni pairs at 4.48 Å, all at 5.40 Å and all at 7.74 Å", "energy_meV_per_magnetic_atom": 0.4}]}, "structure": {"cell": {"a": 4.483, "b": 5.403, "c": 7.739, "alpha": 77.89, "beta": 83.07, "gamma": 80.27}, "sites": [["Ni", "1a", 0, 0, 0], ["Ac", "2i", 0.4395, 0.4232, 0.7714], ["Np", "1b", 0, 0, 0.5], ["O", "2i", 0.0106, 0.1538, 0.7547], ["O", "2i", 0.1055, 0.2875, 0.3338], ["O", "2i", 0.2967, 0.7516, 0.9575], ["O", "2i", 0.3981, 0.7839, 0.4936]], "relaxed_in": "r²SCAN+U (U = 2.4 eV on Ni)", "starting_structure": "a calculated one from the Alexandria database"}, "ground_state": {"method": "r²SCAN+U", "program": "dft", "energy_above_hull_meV_per_atom": 98}, "notes_on_the_results": {"notes": ["By their coarse meshes of k-points, the list's energies can be several meV off.", "The lowest orders that were compared lie within 1 meV per magnetic atom of each other, so in this method the crystal would order only below about 10 K, if at all, unless other pairs of spins couple more strongly.", "The magnetic order is undecided, since the lowest states are too close to rank with confidence. One of them has opposed spins and no net moment, and the values are for another.", "No state is clearly lower than this one, of those found from 13 collinear starts. The list's distances and energies, per Ni, are from rougher runs with fewer k-points, on the structure relaxed from parallel spins. With the full k-points, and relaxed only where that promised a gain, the best other state lies 0.1 meV per Ni lower. That is so slight that parallel spins are shown by convention. The list leaves out further states, from +0.4 up.", "The electrons with a U may settle in several states, and this is the lowest that a search found in this cell."]}}